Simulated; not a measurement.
{"formula": "K3PaV2Se6", "space_group": "C2/m", "property": "relaxed structure and formation energy", "method": {"name": "r²SCAN+rVV10", "program": "dft", "known_error": "On compounds of Pa to Cm in our tests, with or without rVV10, it missed over 50 measured formation enthalpies by 0.07 to 0.08 eV per atom and 147 volumes by 2.2% on average. Its competing phases and elements may have used any of our builds. Put on one zero, their energies agreed within 0.13 meV per atom in nine of ten, but about one magnetic run in fifty ended in another state."}, "notes": ["A learned potential took the relaxation's first steps, and DFT finished it. No distortion of lower symmetry was looked for, except any that an order of spins or orbitals brings, so the crystal may be unstable against one.", "The values with spin–orbit coupling rest on a further run, with no atom moved and the spins started along c. All the others leave it out. With Pa to Cm we haven't tested the coupling's effect on the formation energy against measurement, and it can differ much between functionals and between programs.", "The hull is built from a list of measured and predicted phases of these elements, in the same method. Most of those were relaxed by a learned potential and then loosely by DFT, which in a few left the potential's cell as it was.", "In our tests the cohesive energies of 22 transition metals missed by 0.4 eV per atom on average, and a compound carries its elements' errors in proportion.", "In our tests the cohesive energies of Th to Cm missed by up to 1 eV per atom.", "A label such as K1 counts that element's sites, in the structure's order.", "Our list of phases has no other structure of this formula, so none was compared.", "Few compounds of Pa have been made, so a missing competing phase is likelier than usual.", "Protactinium has no stable isotope, so this crystal is radioactive.", "Its gap is called direct or indirect in the zone of the magnetic cell, which is twice as large as the crystal's primitive cell and folds its bands.", "Without a U, the gap in r²SCAN+rVV10 of a compound with moments on an open d shell can be several times too narrow.", "With spin–orbit coupling a gap in r²SCAN+rVV10 is usually too narrow, so it needn't be nearer the real one than the gap without.", "r²SCAN+rVV10 can choose the wrong magnetic order, or give one to a crystal that really has none."], "caution": "Some of these results are doubtful; see the notes after them.", "values": {"formation_energy_eV_per_atom": -1.43, "energy_above_hull_meV_per_atom": 0, "cohesive_energy_eV_per_atom": 4.41, "band_gap_eV": 0.93, "gap_is_direct": true, "least_direct_gap_eV": 0.93, "density_g_per_cm3": 5.03, "volume_Å3_per_atom": 25.4, "magnetic_order": "antiferromagnetic", "kind_of_order_is_decided_in_this_method": true, "net_moment_μB_per_formula_unit": 0.0, "formation_energy_with_spin_orbit_eV_per_atom": -1.436, "band_gap_with_spin_orbit_eV": 0.8, "dimensions_of_bonding": 3, "is_polar": false, "nearest_neighbours_Å": {"V–Se": 2.68, "Pa–Se": 2.79, "K–Se": 3.18}, "neighbours": {"K1": "6 Se (2 at 3.18 and 4 at 3.25 Å)", "K2": "6 Se (2 at 3.18, 2 at 3.25 and 2 at 3.26 Å)", "Pa": "6 Se at 2.79 Å [PaSe₆ octahedron, angles 86 to 94°]", "V": "6 Se (2 at 2.68 and 4 at 2.69 Å) [VSe₆ octahedron, angles 84 to 92°]", "Se1": "2 V at 2.69 Å, 1 Pa at 2.79 Å and 3 K (1 at 3.18 and 2 at 3.25 Å)", "Se2": "2 V at 2.68 and 2.69 Å, 1 Pa at 2.79 Å and 3 K (1 at 3.18, 1 at 3.25 and 1 at 3.26 Å)"}, "shortest_distances_of_other_pairs_Å": {"K–K": 3.88, "V–V": 3.9, "Pa–V": 3.92}, "lowest_mixture_of_other_formulas": [{"formula": "K3PaSe4", "space_group": "P2/c", "share_of_atoms": 0.667, "formation_energy_eV_per_atom": -1.612, "structure_is_by_analogy": true}, {"formula": "VSe", "space_group": "P6_3/mmc", "share_of_atoms": 0.333, "formation_energy_eV_per_atom": -1.064, "structure_is_from": "the Materials Project"}], "energy_above_that_mixture_meV_per_atom": -1}, "structure": {"cell": {"a": 6.786, "b": 11.821, "c": 7.936, "beta": 106.78}, "sites": [["K", "2a", 0, 0, 0], ["K", "4g", 0, 0.336, 0], ["Pa", "2d", 0, 0.5, 0.5], ["V", "4h", 0, 0.1686, 0.5], ["Se", "4i", 0.2184, 0, 0.6954], ["Se", "8j", 0.2393, 0.3276, 0.699]], "relaxed_in": "r²SCAN+rVV10", "before_relaxation": {"source": "a calculated one from the Alexandria database", "space_group": "C2/m", "cell": {"a": 6.864, "b": 11.877, "c": 8.011, "beta": 106.63}, "sites": [["K", "2a", 0, 0, 0], ["K", "4g", 0, 0.3361, 0], ["Pa", "2d", 0, 0.5, 0.5], ["V", "4h", 0, 0.167, 0.5], ["Se", "4i", 0.213, 0, 0.6924], ["Se", "8j", 0.2401, 0.3245, 0.6934]]}}, "notes_on_the_results": {"notes": ["Through its 6 Se, Pa shares edges with 6 V. Through its 6 Se, V shares edges with 3 Pa and 3 V. That count leaves out K.", "The formation energy is relative to bcc K, tetragonal Pa, bcc V and trigonal Se.", "Its band edges weren't searched for again with spin–orbit coupling, so its gap with that may be too wide."]}, "run_times": {"relaxation_and_ground_state": ["The learned potential PET-OMat, first guess at the structure, which DFT may not use (12 atoms): 9 s on 4 vCPUs (AMD EPYC).", "r²SCAN+rVV10 single point, 2 runs (12 atoms): 6 s (63 k-points, light settings) and 30 s (32 k-points, spin-polarised) on 4 vCPUs.", "r²SCAN+rVV10 single point, 24 runs (spin-polarised): from 10 s (12 atoms, 63 k-points, light settings) to 1.7 min (12 atoms, 160 k-points) on 16 vCPUs (Intel Xeon), summing to 12 min.", "r²SCAN+rVV10 relaxation, 3 runs (spin-polarised, 5 steps): from 24 s (12 atoms, 63 k-points) to 30 s (24 atoms, 30 k-points) on 16 vCPUs (Intel Xeon), summing to 82 s.", "r²SCAN+rVV10 single point, 2 runs (spin-polarised, light settings): 21 s (24 atoms, 42 k-points) and 25 s (12 atoms, 63 k-points) on 16 vCPUs (Intel Xeon).", "r²SCAN+rVV10 single point with band energies, 3 runs (24 atoms, spin-polarised): from 16 s (30 k-points, bands at 12 k-points) to 2.0 min (80 k-points, bands at 79 k-points) on 16 vCPUs, summing to 3.7 min.", "r²SCAN+rVV10+SOC single point with band energies (24 atoms, 30 k-points, bands at 12 k-points): 4.4 min on 16 vCPUs (Intel Xeon).", "Together these used 6.1 vCPU-hours."]}}